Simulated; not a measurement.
{"material": "amorphous Sr₀.₇Sc₀.₃O₁.₁₅ on GaN", "family": "amorphous insulators on GaN and silicon carbide", "design": {"channel": "GaN", "host": "Sr", "guest": "Sc", "share": 0.3, "nitrogen": 0}, "what": "one periodic stack of amorphous Sr₀.₇Sc₀.₃O₁.₁₅ and GaN(0001), with two interfaces", "formula": "Ga120Sc16Sr37H18N120O70", "method": "Quenched from the melt with the learned potential PET-MAD, and partly relaxed in r²SCAN with the channel's inner planes held. The barriers use this stack's line-up, HSE06 edges for the channel, and dielectric-dependent PBE0 edges for the vibrating glass. The channel is two mirrored halves, whose backs are capped with hydrogen and face each other across a gap.", "check_against_measurements": {"summary": "Barriers for holes were compared with 18 photoemission values from three groups, mostly of simple oxides on GaN. A change of insulator within one group's values was 0.63 eV off, against 1.03 eV for predicting no change, but among the metal oxides alone it was hardly better than predicting no change. Barriers for electrons failed the same check (1.6 eV off, no better than no change), and oxynitrides, the interface's own dipole and the other properties are unchecked.", "properties": {"barrier for holes": {"bar": "missed, with an error in a change of 0.63 eV, where 0.5 was allowed and predicting no change gives 1.03", "least_change_taken_as_resolved": "0.65 eV"}}, "failed": {"barrier for electrons": "an error in a change of 1.63 eV, against a bar of 0.50 and 1.60 for predicting no change"}}, "known_limit": "Against 12 measured cases on GaN and SiC, ten of this method's conduction edges were within about 0.8 eV, as often high as low. MgO's was about 3 eV too low, and that of an oxide of Al and Ti 1.5 eV too high. So a change in the barrier for electrons between insulators was no better than predicting none.", "caveats": ["By our own rule, a cell is partly crystallised if its cations' strongest Bragg peak is over half a perfect crystal's. Glassy ones have 0.15 to 0.4 of it, and some lie between.", "The hybrid's gaps of these glasses can miss those of real films by about 2 eV either way. Silica's is 9.9 eV against a measured 8.9 (Afanas'ev and Stesmans, 2000), and MgO's barriers on GaN are 2.3 eV for holes and 0.1 for electrons, against a measured 1.2 and 2.8 (Supardan and colleagues, 2019)."], "quench_ps": 14.1, "partly_crystallised": false, "strongest_bragg_peak_of_the_cations": 0.323, "barriers_ev": {"electrons": 0.996, "holes": 0.649}, "r2scan_gap_at_one_k_point_ev": 2.063, "largest_force_left_ev_angstrom": 0.482, "structure_from_learned_potential": {"lattice_angstrom": [[9.567, 5.524, 0.0], [-9.567, 5.524, 0.0], [0.0, 0.0, 52.201]], "sites_fractional": [["Ga", 0.9982, 0.5025, 0.5375], ["Ga", 0.1686, 0.8349, 0.5385], ["Ga", 0.0009, 0.9989, 0.5384], ["Ga", 0.1659, 0.3328, 0.5285], ["Ga", 0.3303, 0.6656, 0.5378], ["Ga", 0.3335, 0.1821, 0.538], ["Ga", 0.5075, 0.5064, 0.5393], ["Ga", 0.6728, 0.8366, 0.5388], ["Ga", 0.5032, 0.0087, 0.5382], ["Ga", 0.6687, 0.337, 0.538], ["Ga", 0.8349, 0.6691, 0.5385], ["Ga", 0.8367, 0.1665, 0.5353], ["N", 0.1666, 0.6685, 0.525], ["N", 0.334, 0.008, 0.5269], ["N", 0.162, 0.1641, 0.5236], ["N", 0.336, 0.5008, 0.5253], ["N", 0.5007, 0.8359, 0.5272], ["N", 0.5046, 0.3404, 0.5254], ["N", 0.6704, 0.6709, 0.5253], ["N", 0.8366, 0.0, 0.5246], ["N", 0.67, 0.1704, 0.5249], ["N", 0.8336, 0.5031, 0.5251], ["N", 0.0025, 0.8339, 0.5257], ["N", 0.0008, 0.338, 0.5242], ["Ga", 0.1665, 0.6672, 0.4879], ["Ga", 0.3332, 0.0007, 0.4886], ["Ga", 0.1658, 0.1632, 0.4864], ["Ga", 0.3369, 0.5029, 0.487], ["Ga", 0.501, 0.8343, 0.4887], ["Ga", 0.5011, 0.3347, 0.4881], ["Ga", 0.6678, 0.6675, 0.4881], ["Ga", 0.8337, 0.9989, 0.4876], ["Ga", 0.6663, 0.1672, 0.4877], ["Ga", 0.8328, 0.5007, 0.4879], ["Ga", 0.0, 0.8327, 0.4882], ["Ga", 0.9978, 0.3342, 0.4864], ["N", 0.0, 0.5, 0.4755], ["N", 0.1667, 0.8333, 0.4755], ["N", 0.0, 0.0, 0.4755], ["N", 0.1667, 0.3333, 0.4755], ["N", 0.3333, 0.6667, 0.4755], ["N", 0.3333, 0.1667, 0.4755], ["N", 0.5, 0.5, 0.4755], ["N", 0.6667, 0.8333, 0.4755], ["N", 0.5, 0.0, 0.4755], ["N", 0.6667, 0.3333, 0.4755], ["N", 0.8333, 0.6667, 0.4755], ["N", 0.8333, 0.1667, 0.4755], ["Ga", 0.0, 0.5, 0.438], ["Ga", 0.1667, 0.8333, 0.438], ["Ga", 0.0, 0.0, 0.438], ["Ga", 0.1667, 0.3333, 0.438], ["Ga", 0.3333, 0.6667, 0.438], ["Ga", 0.3333, 0.1667, 0.438], ["Ga", 0.5, 0.5, 0.438], ["Ga", 0.6667, 0.8333, 0.438], ["Ga", 0.5, 0.0, 0.438], ["Ga", 0.6667, 0.3333, 0.438], ["Ga", 0.8333, 0.6667, 0.438], ["Ga", 0.8333, 0.1667, 0.438], ["N", 0.1667, 0.6667, 0.4257], ["N", 0.3333, 1.0, 0.4257], ["N", 0.1667, 0.1667, 0.4257], ["N", 0.3333, 0.5, 0.4257], ["N", 0.5, 0.8333, 0.4257], ["N", 0.5, 0.3333, 0.4257], ["N", 0.6667, 0.6667, 0.4257], ["N", 0.8333, 1.0, 0.4257], ["N", 0.6667, 0.1667, 0.4257], ["N", 0.8333, 0.5, 0.4257], ["N", 0.0, 0.8333, 0.4257], ["N", 1.0, 0.3333, 0.4257], ["Ga", 0.1667, 0.6667, 0.3882], ["Ga", 0.3333, 1.0, 0.3882], ["Ga", 0.1667, 0.1667, 0.3882], ["Ga", 0.3333, 0.5, 0.3882], ["Ga", 0.5, 0.8333, 0.3882], ["Ga", 0.5, 0.3333, 0.3882], ["Ga", 0.6667, 0.6667, 0.3882], ["Ga", 0.8333, 1.0, 0.3882], ["Ga", 0.6667, 0.1667, 0.3882], ["Ga", 0.8333, 0.5, 0.3882], ["Ga", 0.0, 0.8333, 0.3882], ["Ga", 1.0, 0.3333, 0.3882], ["N", 0.0, 0.5, 0.376], ["N", 0.1667, 0.8333, 0.376], ["N", 0.0, 0.0, 0.376], ["N", 0.1667, 0.3333, 0.376], ["N", 0.3333, 0.6667, 0.376], ["N", 0.3333, 0.1667, 0.376], ["N", 0.5, 0.5, 0.376], ["N", 0.6667, 0.8333, 0.376], ["N", 0.5, 0.0, 0.376], ["N", 0.6667, 0.3333, 0.376], ["N", 0.8333, 0.6667, 0.376], ["N", 0.8333, 0.1667, 0.376], ["Ga", 0.0, 0.5, 0.3385], ["Ga", 0.1667, 0.8333, 0.3385], ["Ga", 0.0, 0.0, 0.3385], ["Ga", 0.1667, 0.3333, 0.3385], ["Ga", 0.3333, 0.6667, 0.3385], ["Ga", 0.3333, 0.1667, 0.3385], ["Ga", 0.5, 0.5, 0.3385], ["Ga", 0.6667, 0.8333, 0.3385], ["Ga", 0.5, 0.0, 0.3385], ["Ga", 0.6667, 0.3333, 0.3385], ["Ga", 0.8333, 0.6667, 0.3385], ["Ga", 0.8333, 0.1667, 0.3385], ["N", 0.1667, 0.6667, 0.3262], ["N", 0.3333, 1.0, 0.3262], ["N", 0.1667, 0.1667, 0.3262], ["N", 0.3333, 0.5, 0.3262], ["N", 0.5, 0.8333, 0.3262], ["N", 0.5, 0.3333, 0.3262], ["N", 0.6667, 0.6667, 0.3262], ["N", 0.8333, 1.0, 0.3262], ["N", 0.6667, 0.1667, 0.3262], ["N", 0.8333, 0.5, 0.3262], ["N", 0.0, 0.8333, 0.3262], ["N", 1.0, 0.3333, 0.3262], ["H", 0.3333, 1.0, 0.3067], ["H", 0.1667, 0.1667, 0.3067], ["H", 0.3333, 0.5, 0.3067], ["H", 0.5, 0.8333, 0.3067], ["H", 0.6667, 0.6667, 0.3067], ["H", 0.6667, 0.1667, 0.3067], ["H", 0.8333, 0.5, 0.3067], ["H", 0.0, 0.8333, 0.3067], ["H", 1.0, 0.3333, 0.3067], ["Ga", 0.0024, 0.4994, 0.9979], ["Ga", 0.166, 0.8325, 0.9983], ["Ga", 0.9953, 0.0126, 0.9957], ["Ga", 0.1745, 0.3394, 0.9993], ["Ga", 0.3332, 0.6651, 0.0112], ["Ga", 0.3295, 0.1625, 0.9983], ["Ga", 0.5097, 0.501, 0.0001], ["Ga", 0.6565, 0.8268, 0.998], ["Ga", 0.493, 0.9969, 0.9993], ["Ga", 0.6626, 0.33, 0.0094], ["Ga", 0.8345, 0.6705, 0.9967], ["Ga", 0.827, 0.1684, 0.9974], ["N", 0.1631, 0.6641, 0.0132], ["N", 0.3281, 0.9983, 0.0121], ["N", 0.1666, 0.1693, 0.0114], ["N", 0.3419, 0.5009, 0.0137], ["N", 0.4985, 0.8351, 0.014], ["N", 0.4942, 0.3284, 0.0138], ["N", 0.6716, 0.6689, 0.0119], ["N", 0.8229, 0.9988, 0.0105], ["N", 0.6609, 0.1616, 0.0134], ["N", 0.8335, 0.5006, 0.0112], ["N", 0.9992, 0.8396, 0.0095], ["N", 0.0013, 0.3326, 0.0108], ["Ga", 0.1629, 0.6669, 0.0508], ["Ga", 0.3326, 0.0, 0.0492], ["Ga", 0.1659, 0.1658, 0.0488], ["Ga", 0.334, 0.4964, 0.0512], ["Ga", 0.504, 0.8371, 0.051], ["Ga", 0.4962, 0.332, 0.051], ["Ga", 0.6682, 0.6678, 0.0491], ["Ga", 0.8327, 0.9999, 0.0482], ["Ga", 0.6666, 0.1632, 0.0507], ["Ga", 0.8362, 0.5036, 0.0499], ["Ga", 0.9998, 0.8356, 0.0479], ["Ga", 0.9999, 0.3326, 0.0486], ["N", 0.0, 0.5, 0.062], ["N", 0.1667, 0.8333, 0.062], ["N", 0.0, 0.0, 0.062], ["N", 0.1667, 0.3333, 0.062], ["N", 0.3333, 0.6667, 0.062], ["N", 0.3333, 0.1667, 0.062], ["N", 0.5, 0.5, 0.062], ["N", 0.6667, 0.8333, 0.062], ["N", 0.5, 0.0, 0.062], ["N", 0.6667, 0.3333, 0.062], ["N", 0.8333, 0.6667, 0.062], ["N", 0.8333, 0.1667, 0.062], ["Ga", 0.0, 0.5, 0.0995], ["Ga", 0.1667, 0.8333, 0.0995], ["Ga", 0.0, 0.0, 0.0995], ["Ga", 0.1667, 0.3333, 0.0995], ["Ga", 0.3333, 0.6667, 0.0995], ["Ga", 0.3333, 0.1667, 0.0995], ["Ga", 0.5, 0.5, 0.0995], ["Ga", 0.6667, 0.8333, 0.0995], ["Ga", 0.5, 0.0, 0.0995], ["Ga", 0.6667, 0.3333, 0.0995], ["Ga", 0.8333, 0.6667, 0.0995], ["Ga", 0.8333, 0.1667, 0.0995], ["N", 0.1667, 0.6667, 0.1118], ["N", 0.3333, 1.0, 0.1118], ["N", 0.1667, 0.1667, 0.1118], ["N", 0.3333, 0.5, 0.1118], ["N", 0.5, 0.8333, 0.1118], ["N", 0.5, 0.3333, 0.1118], ["N", 0.6667, 0.6667, 0.1118], ["N", 0.8333, 1.0, 0.1118], ["N", 0.6667, 0.1667, 0.1118], ["N", 0.8333, 0.5, 0.1118], ["N", 0.0, 0.8333, 0.1118], ["N", 1.0, 0.3333, 0.1118], ["Ga", 0.1667, 0.6667, 0.1493], ["Ga", 0.3333, 1.0, 0.1493], ["Ga", 0.1667, 0.1667, 0.1493], ["Ga", 0.3333, 0.5, 0.1493], ["Ga", 0.5, 0.8333, 0.1493], ["Ga", 0.5, 0.3333, 0.1493], ["Ga", 0.6667, 0.6667, 0.1493], ["Ga", 0.8333, 1.0, 0.1493], ["Ga", 0.6667, 0.1667, 0.1493], ["Ga", 0.8333, 0.5, 0.1493], ["Ga", 0.0, 0.8333, 0.1493], ["Ga", 1.0, 0.3333, 0.1493], ["N", 0.0, 0.5, 0.1615], ["N", 0.1667, 0.8333, 0.1615], ["N", 0.0, 0.0, 0.1615], ["N", 0.1667, 0.3333, 0.1615], ["N", 0.3333, 0.6667, 0.1615], ["N", 0.3333, 0.1667, 0.1615], ["N", 0.5, 0.5, 0.1615], ["N", 0.6667, 0.8333, 0.1615], ["N", 0.5, 0.0, 0.1615], ["N", 0.6667, 0.3333, 0.1615], ["N", 0.8333, 0.6667, 0.1615], ["N", 0.8333, 0.1667, 0.1615], ["Ga", 0.0, 0.5, 0.199], ["Ga", 0.1667, 0.8333, 0.199], ["Ga", 0.0, 0.0, 0.199], ["Ga", 0.1667, 0.3333, 0.199], ["Ga", 0.3333, 0.6667, 0.199], ["Ga", 0.3333, 0.1667, 0.199], ["Ga", 0.5, 0.5, 0.199], ["Ga", 0.6667, 0.8333, 0.199], ["Ga", 0.5, 0.0, 0.199], ["Ga", 0.6667, 0.3333, 0.199], ["Ga", 0.8333, 0.6667, 0.199], ["Ga", 0.8333, 0.1667, 0.199], ["N", 0.1667, 0.6667, 0.2113], ["N", 0.3333, 1.0, 0.2113], ["N", 0.1667, 0.1667, 0.2113], ["N", 0.3333, 0.5, 0.2113], ["N", 0.5, 0.8333, 0.2113], ["N", 0.5, 0.3333, 0.2113], ["N", 0.6667, 0.6667, 0.2113], ["N", 0.8333, 1.0, 0.2113], ["N", 0.6667, 0.1667, 0.2113], ["N", 0.8333, 0.5, 0.2113], ["N", 0.0, 0.8333, 0.2113], ["N", 1.0, 0.3333, 0.2113], ["H", 0.3333, 1.0, 0.2308], ["H", 0.1667, 0.1667, 0.2308], ["H", 0.3333, 0.5, 0.2308], ["H", 0.5, 0.8333, 0.2308], ["H", 0.6667, 0.6667, 0.2308], ["H", 0.6667, 0.1667, 0.2308], ["H", 0.8333, 0.5, 0.2308], ["H", 0.0, 0.8333, 0.2308], ["H", 1.0, 0.3333, 0.2308], ["Sr", 0.9825, 0.8665, 0.7064], ["O", 0.4298, 0.4529, 0.9163], ["O", 0.7058, 0.0379, 0.6155], ["Sr", 0.2103, 0.6668, 0.7562], ["Sc", 0.0048, 0.677, 0.9412], ["Sr", 0.8955, 0.6606, 0.7623], ["O", 0.7824, 0.1013, 0.732], ["O", 0.8086, 0.8313, 0.7444], ["Sr", 0.3488, 0.2132, 0.6977], ["O", 0.944, 0.3287, 0.6689], ["O", 0.6143, 0.6938, 0.675], ["O", 0.144, 0.4519, 0.7292], ["Sc", 0.6925, 0.8555, 0.6507], ["Sc", 0.5822, 0.3564, 0.7741], ["O", 0.3805, 0.8191, 0.7899], ["O", 0.4078, 0.0749, 0.7326], ["O", 0.8551, 0.1665, 0.5701], ["Sr", 0.9518, 0.0046, 0.8209], ["Sr", 0.7401, 0.3834, 0.9486], ["O", 0.1722, 0.8003, 0.9643], ["O", 0.6216, 0.2122, 0.7911], ["Sr", 0.3435, 0.7058, 0.953], ["O", 0.834, 0.6674, 0.5745], ["O", 0.8652, 0.9844, 0.6762], ["Sr", 0.5802, 0.9911, 0.8187], ["O", 0.0065, 0.9893, 0.5735], ["O", 0.0066, 0.5102, 0.9631], ["Sc", 0.3624, 0.3524, 0.9482], ["Sc", 0.9998, 0.8304, 0.5963], ["Sc", 0.9984, 0.3552, 0.6316], ["O", 0.1288, 0.9261, 0.7849], ["Sr", 0.2926, 0.2965, 0.8813], ["O", 0.697, 0.8509, 0.5738], ["Sr", 0.0225, 0.5539, 0.6966], ["O", 0.23, 0.4023, 0.9658], ["O", 0.8384, 0.655, 0.9612], ["Sr", 0.2811, 0.4107, 0.5905], ["Sr", 0.3437, 0.8924, 0.6965], ["Sc", 0.2401, 0.05, 0.7564], ["O", 0.0289, 0.2061, 0.6169], ["O", 0.7401, 0.8762, 0.9096], ["O", 0.4057, 0.9964, 0.8496], ["Sr", 0.8886, 0.3294, 0.7998], ["Sr", 0.5306, 0.9879, 0.7606], ["Sc", 0.1388, 0.6332, 0.5927], ["O", 0.5387, 0.4715, 0.9667], ["O", 0.4159, 0.7498, 0.7235], ["O", 0.7531, 0.9923, 0.8449], ["O", 0.3956, 0.8116, 0.9148], ["Sr", 0.6835, 0.5269, 0.6635], ["O", 0.5122, 0.5446, 0.5732], ["O", 0.684, 0.5265, 0.6181], ["Sr", 0.8646, 0.1845, 0.8736], ["Sr", 0.3326, 0.0631, 0.5932], ["Sr", 0.6901, 0.1641, 0.6556], ["O", 0.9847, 0.0691, 0.9634], ["O", 0.5185, 0.0371, 0.5737], ["Sr", 0.0156, 0.56, 0.8776], ["O", 0.9855, 0.4966, 0.5727], ["O", 0.8843, 0.3766, 0.8462], ["O", 0.0883, 0.7448, 0.7283], ["O", 0.7137, 0.4289, 0.7452], ["Sr", 0.5928, 0.6887, 0.7731], ["Sr", 0.6496, 0.658, 0.9334], ["O", 0.3142, 0.2288, 0.5706], ["Sc", 0.3437, 0.5371, 0.7177], ["Sr", 0.6667, 0.2427, 0.72], ["Sr", 0.9806, 0.989, 0.9213], ["Sc", 0.8146, 0.4955, 0.5978], ["O", 0.5272, 0.3139, 0.8538], ["O", 0.3366, 0.1719, 0.9632], ["O", 0.5491, 0.7062, 0.6238], ["O", 0.301, 0.6395, 0.5725], ["O", 0.0015, 0.6593, 0.616], ["O", 0.4773, 0.971, 0.9655], ["Sr", 0.1638, 0.9259, 0.8718], ["Sr", 0.0181, 0.3103, 0.9426], ["O", 0.0597, 0.2246, 0.9026], ["Sr", 0.5646, 0.8669, 0.882], ["O", 0.1694, 0.8261, 0.5745], ["O", 0.6968, 0.9371, 0.7824], ["O", 0.562, 0.9187, 0.6682], ["O", 0.6706, 0.5352, 0.7939], ["Sc", 0.5081, 0.1559, 0.8759], ["O", 0.3605, 0.2292, 0.7761], ["O", 0.4223, 0.5015, 0.7477], ["O", 0.204, 0.7062, 0.6673], ["O", 0.2953, 0.4027, 0.6875], ["O", 0.9971, 0.712, 0.8487], ["O", 0.1342, 0.1166, 0.7335], ["O", 0.0201, 0.5679, 0.7869], ["O", 0.0734, 0.8283, 0.9144], ["Sc", 0.8696, 0.0278, 0.5953], ["O", 0.5958, 0.7816, 0.9651], ["O", 0.8544, 0.8667, 0.6189], ["O", 0.9281, 0.6809, 0.6737], ["O", 0.8979, 0.507, 0.9165], ["O", 0.1847, 0.9763, 0.6768], ["O", 0.6822, 0.3363, 0.5732], ["Sc", 0.7136, 0.1846, 0.5894], ["Sr", 0.2036, 0.3176, 0.7647], ["Sr", 0.6611, 0.9965, 0.939], ["Sr", 0.498, 0.834, 0.5943], ["Sc", 0.0938, 0.7829, 0.6515], ["Sr", 0.0567, 0.0565, 0.6473], ["O", 0.1589, 0.1085, 0.8456], ["Sc", 0.8563, 0.0242, 0.7594], ["Sr", 0.3659, 0.6196, 0.6567], ["O", 0.9825, 0.1719, 0.7858], ["Sr", 0.7521, 0.4977, 0.8364], ["Sr", 0.1609, 0.7684, 0.8128], ["O", 0.584, 0.278, 0.681], ["O", 0.1491, 0.9382, 0.6228], ["O", 0.3473, 0.1259, 0.8967], ["Sc", 0.6647, 0.6686, 0.5977], ["Sr", 0.3221, 0.9852, 0.9344], ["O", 0.8141, 0.3309, 0.618], ["Sr", 0.0175, 0.2282, 0.703], ["Sr", 0.3611, 0.1576, 0.8211], ["O", 0.7956, 0.208, 0.9646], ["O", 0.18, 0.5193, 0.6199], ["Sr", 0.6627, 0.8643, 0.7079], ["O", 0.6451, 0.1188, 0.8955]]}, "structure_after_r2scan": {"lattice_angstrom": [[9.567, 5.524, 0.0], [-9.567, 5.524, 0.0], [0.0, 0.0, 52.201]], "sites_fractional": [["Ga", 0.9985, 0.5022, 0.5377], ["Ga", 0.1686, 0.8343, 0.5388], ["Ga", 0.0007, 0.9979, 0.5386], ["Ga", 0.1662, 0.3322, 0.5293], ["Ga", 0.3311, 0.6659, 0.5381], ["Ga", 0.3332, 0.1819, 0.5379], ["Ga", 0.5075, 0.5057, 0.5393], ["Ga", 0.6725, 0.8359, 0.5393], ["Ga", 0.5035, 0.0075, 0.5386], ["Ga", 0.6691, 0.3361, 0.5383], ["Ga", 0.8349, 0.6683, 0.5388], ["Ga", 0.8367, 0.1656, 0.5358], ["N", 0.167, 0.6682, 0.5252], ["N", 0.3344, 0.0079, 0.5271], ["N", 0.1616, 0.1634, 0.5236], ["N", 0.3361, 0.5008, 0.5254], ["N", 0.5013, 0.8357, 0.5271], ["N", 0.5051, 0.3399, 0.5254], ["N", 0.6709, 0.6709, 0.5255], ["N", 0.8363, 0.9992, 0.5248], ["N", 0.6702, 0.1696, 0.5251], ["N", 0.8338, 0.5025, 0.5253], ["N", 0.0024, 0.833, 0.5258], ["N", 0.0009, 0.3372, 0.5245], ["Ga", 0.1666, 0.6673, 0.4881], ["Ga", 0.3334, 0.0008, 0.4889], ["Ga", 0.1656, 0.1634, 0.4866], ["Ga", 0.3367, 0.5028, 0.4873], ["Ga", 0.5012, 0.8344, 0.4889], ["Ga", 0.5014, 0.3347, 0.4882], ["Ga", 0.668, 0.6677, 0.4884], ["Ga", 0.8336, 0.9988, 0.4879], ["Ga", 0.6663, 0.1672, 0.4879], ["Ga", 0.8328, 0.5007, 0.4882], ["Ga", 0.0, 0.8326, 0.4885], ["Ga", 0.998, 0.3342, 0.4868], ["N", 0.0, 0.5, 0.4755], ["N", 0.1667, 0.8333, 0.4755], ["N", 0.0, 0.0, 0.4755], ["N", 0.1667, 0.3333, 0.4755], ["N", 0.3333, 0.6667, 0.4755], ["N", 0.3333, 0.1667, 0.4755], ["N", 0.5, 0.5, 0.4755], ["N", 0.6667, 0.8333, 0.4755], ["N", 0.5, 0.0, 0.4755], ["N", 0.6667, 0.3333, 0.4755], ["N", 0.8333, 0.6667, 0.4755], ["N", 0.8333, 0.1667, 0.4755], ["Ga", 0.0, 0.5, 0.438], ["Ga", 0.1667, 0.8333, 0.438], ["Ga", 0.0, 0.0, 0.438], ["Ga", 0.1667, 0.3333, 0.438], ["Ga", 0.3333, 0.6667, 0.438], ["Ga", 0.3333, 0.1667, 0.438], ["Ga", 0.5, 0.5, 0.438], ["Ga", 0.6667, 0.8333, 0.438], ["Ga", 0.5, 0.0, 0.438], ["Ga", 0.6667, 0.3333, 0.438], ["Ga", 0.8333, 0.6667, 0.438], ["Ga", 0.8333, 0.1667, 0.438], ["N", 0.1667, 0.6667, 0.4257], ["N", 0.3333, 1.0, 0.4257], ["N", 0.1667, 0.1667, 0.4257], ["N", 0.3333, 0.5, 0.4257], ["N", 0.5, 0.8333, 0.4257], ["N", 0.5, 0.3333, 0.4257], ["N", 0.6667, 0.6667, 0.4257], ["N", 0.8333, 1.0, 0.4257], ["N", 0.6667, 0.1667, 0.4257], ["N", 0.8333, 0.5, 0.4257], ["N", 0.0, 0.8333, 0.4257], ["N", 1.0, 0.3333, 0.4257], ["Ga", 0.1667, 0.6667, 0.3882], ["Ga", 0.3333, 1.0, 0.3882], ["Ga", 0.1667, 0.1667, 0.3882], ["Ga", 0.3333, 0.5, 0.3882], ["Ga", 0.5, 0.8333, 0.3882], ["Ga", 0.5, 0.3333, 0.3882], ["Ga", 0.6667, 0.6667, 0.3882], ["Ga", 0.8333, 1.0, 0.3882], ["Ga", 0.6667, 0.1667, 0.3882], ["Ga", 0.8333, 0.5, 0.3882], ["Ga", 0.0, 0.8333, 0.3882], ["Ga", 1.0, 0.3333, 0.3882], ["N", 0.0, 0.5, 0.376], ["N", 0.1667, 0.8333, 0.376], ["N", 0.0, 0.0, 0.376], ["N", 0.1667, 0.3333, 0.376], ["N", 0.3333, 0.6667, 0.376], ["N", 0.3333, 0.1667, 0.376], ["N", 0.5, 0.5, 0.376], ["N", 0.6667, 0.8333, 0.376], ["N", 0.5, 0.0, 0.376], ["N", 0.6667, 0.3333, 0.376], ["N", 0.8333, 0.6667, 0.376], ["N", 0.8333, 0.1667, 0.376], ["Ga", 0.0, 0.5, 0.3385], ["Ga", 0.1667, 0.8333, 0.3385], ["Ga", 0.0, 0.0, 0.3385], ["Ga", 0.1667, 0.3333, 0.3385], ["Ga", 0.3333, 0.6667, 0.3385], ["Ga", 0.3333, 0.1667, 0.3385], ["Ga", 0.5, 0.5, 0.3385], ["Ga", 0.6667, 0.8333, 0.3385], ["Ga", 0.5, 0.0, 0.3385], ["Ga", 0.6667, 0.3333, 0.3385], ["Ga", 0.8333, 0.6667, 0.3385], ["Ga", 0.8333, 0.1667, 0.3385], ["N", 0.1667, 0.6667, 0.3262], ["N", 0.3333, 1.0, 0.3262], ["N", 0.1667, 0.1667, 0.3262], ["N", 0.3333, 0.5, 0.3262], ["N", 0.5, 0.8333, 0.3262], ["N", 0.5, 0.3333, 0.3262], ["N", 0.6667, 0.6667, 0.3262], ["N", 0.8333, 1.0, 0.3262], ["N", 0.6667, 0.1667, 0.3262], ["N", 0.8333, 0.5, 0.3262], ["N", 0.0, 0.8333, 0.3262], ["N", 1.0, 0.3333, 0.3262], ["H", 0.3333, 1.0, 0.3067], ["H", 0.1667, 0.1667, 0.3067], ["H", 0.3333, 0.5, 0.3067], ["H", 0.5, 0.8333, 0.3067], ["H", 0.6667, 0.6667, 0.3067], ["H", 0.6667, 0.1667, 0.3067], ["H", 0.8333, 0.5, 0.3067], ["H", 0.0, 0.8333, 0.3067], ["H", 1.0, 0.3333, 0.3067], ["Ga", 0.0091, 0.5022, 0.998], ["Ga", 0.1647, 0.8338, 0.9984], ["Ga", 0.9903, 0.0055, 0.9956], ["Ga", 0.1739, 0.3364, 0.999], ["Ga", 0.333, 0.6654, 0.0105], ["Ga", 0.3311, 0.1615, 0.9978], ["Ga", 0.5078, 0.4995, 0.9996], ["Ga", 0.6547, 0.8207, 0.9993], ["Ga", 0.493, 0.9948, 0.9983], ["Ga", 0.6652, 0.3321, 0.0072], ["Ga", 0.8348, 0.6664, 0.997], ["Ga", 0.83, 0.1744, 0.9987], ["N", 0.1658, 0.6685, 0.0137], ["N", 0.3303, 0.9981, 0.0118], ["N", 0.1649, 0.1651, 0.0107], ["N", 0.3404, 0.5002, 0.0132], ["N", 0.4988, 0.8348, 0.014], ["N", 0.4957, 0.3281, 0.0133], ["N", 0.6714, 0.6642, 0.0123], ["N", 0.8214, 0.999, 0.0107], ["N", 0.6597, 0.1619, 0.013], ["N", 0.838, 0.5, 0.0112], ["N", 0.9972, 0.8374, 0.01], ["N", 0.0044, 0.3342, 0.0114], ["Ga", 0.1635, 0.6676, 0.0508], ["Ga", 0.3329, 1.0, 0.0489], ["Ga", 0.1657, 0.165, 0.0483], ["Ga", 0.334, 0.4965, 0.0508], ["Ga", 0.5035, 0.8371, 0.0509], ["Ga", 0.497, 0.3318, 0.0504], ["Ga", 0.6682, 0.6668, 0.0493], ["Ga", 0.8324, 0.0, 0.0483], ["Ga", 0.6658, 0.1638, 0.0502], ["Ga", 0.8362, 0.5029, 0.0496], ["Ga", 0.9992, 0.835, 0.048], ["Ga", 0.0007, 0.3333, 0.0489], ["N", 0.0, 0.5, 0.062], ["N", 0.1667, 0.8333, 0.062], ["N", 0.0, 0.0, 0.062], ["N", 0.1667, 0.3333, 0.062], ["N", 0.3333, 0.6667, 0.062], ["N", 0.3333, 0.1667, 0.062], ["N", 0.5, 0.5, 0.062], ["N", 0.6667, 0.8333, 0.062], ["N", 0.5, 0.0, 0.062], ["N", 0.6667, 0.3333, 0.062], ["N", 0.8333, 0.6667, 0.062], ["N", 0.8333, 0.1667, 0.062], ["Ga", 0.0, 0.5, 0.0995], ["Ga", 0.1667, 0.8333, 0.0995], ["Ga", 0.0, 0.0, 0.0995], ["Ga", 0.1667, 0.3333, 0.0995], ["Ga", 0.3333, 0.6667, 0.0995], ["Ga", 0.3333, 0.1667, 0.0995], ["Ga", 0.5, 0.5, 0.0995], ["Ga", 0.6667, 0.8333, 0.0995], ["Ga", 0.5, 0.0, 0.0995], ["Ga", 0.6667, 0.3333, 0.0995], ["Ga", 0.8333, 0.6667, 0.0995], ["Ga", 0.8333, 0.1667, 0.0995], ["N", 0.1667, 0.6667, 0.1118], ["N", 0.3333, 1.0, 0.1118], ["N", 0.1667, 0.1667, 0.1118], ["N", 0.3333, 0.5, 0.1118], ["N", 0.5, 0.8333, 0.1118], ["N", 0.5, 0.3333, 0.1118], ["N", 0.6667, 0.6667, 0.1118], ["N", 0.8333, 1.0, 0.1118], ["N", 0.6667, 0.1667, 0.1118], ["N", 0.8333, 0.5, 0.1118], ["N", 0.0, 0.8333, 0.1118], ["N", 1.0, 0.3333, 0.1118], ["Ga", 0.1667, 0.6667, 0.1493], ["Ga", 0.3333, 1.0, 0.1493], ["Ga", 0.1667, 0.1667, 0.1493], ["Ga", 0.3333, 0.5, 0.1493], ["Ga", 0.5, 0.8333, 0.1493], ["Ga", 0.5, 0.3333, 0.1493], ["Ga", 0.6667, 0.6667, 0.1493], ["Ga", 0.8333, 1.0, 0.1493], ["Ga", 0.6667, 0.1667, 0.1493], ["Ga", 0.8333, 0.5, 0.1493], ["Ga", 0.0, 0.8333, 0.1493], ["Ga", 1.0, 0.3333, 0.1493], ["N", 0.0, 0.5, 0.1615], ["N", 0.1667, 0.8333, 0.1615], ["N", 0.0, 0.0, 0.1615], ["N", 0.1667, 0.3333, 0.1615], ["N", 0.3333, 0.6667, 0.1615], ["N", 0.3333, 0.1667, 0.1615], ["N", 0.5, 0.5, 0.1615], ["N", 0.6667, 0.8333, 0.1615], ["N", 0.5, 0.0, 0.1615], ["N", 0.6667, 0.3333, 0.1615], ["N", 0.8333, 0.6667, 0.1615], ["N", 0.8333, 0.1667, 0.1615], ["Ga", 0.0, 0.5, 0.199], ["Ga", 0.1667, 0.8333, 0.199], ["Ga", 0.0, 0.0, 0.199], ["Ga", 0.1667, 0.3333, 0.199], ["Ga", 0.3333, 0.6667, 0.199], ["Ga", 0.3333, 0.1667, 0.199], ["Ga", 0.5, 0.5, 0.199], ["Ga", 0.6667, 0.8333, 0.199], ["Ga", 0.5, 0.0, 0.199], ["Ga", 0.6667, 0.3333, 0.199], ["Ga", 0.8333, 0.6667, 0.199], ["Ga", 0.8333, 0.1667, 0.199], ["N", 0.1667, 0.6667, 0.2113], ["N", 0.3333, 1.0, 0.2113], ["N", 0.1667, 0.1667, 0.2113], ["N", 0.3333, 0.5, 0.2113], ["N", 0.5, 0.8333, 0.2113], ["N", 0.5, 0.3333, 0.2113], ["N", 0.6667, 0.6667, 0.2113], ["N", 0.8333, 1.0, 0.2113], ["N", 0.6667, 0.1667, 0.2113], ["N", 0.8333, 0.5, 0.2113], ["N", 0.0, 0.8333, 0.2113], ["N", 1.0, 0.3333, 0.2113], ["H", 0.3333, 1.0, 0.2308], ["H", 0.1667, 0.1667, 0.2308], ["H", 0.3333, 0.5, 0.2308], ["H", 0.5, 0.8333, 0.2308], ["H", 0.6667, 0.6667, 0.2308], ["H", 0.6667, 0.1667, 0.2308], ["H", 0.8333, 0.5, 0.2308], ["H", 0.0, 0.8333, 0.2308], ["H", 1.0, 0.3333, 0.2308], ["Sr", 0.9938, 0.8529, 0.7081], ["O", 0.431, 0.4453, 0.9157], ["O", 0.7056, 0.036, 0.6152], ["Sr", 0.2246, 0.6478, 0.756], ["Sc", 0.0013, 0.66, 0.9425], ["Sr", 0.8963, 0.6364, 0.7628], ["O", 0.7598, 0.0637, 0.7362], ["O", 0.8112, 0.817, 0.7475], ["Sr", 0.3543, 0.1903, 0.6972], ["O", 0.9544, 0.3214, 0.6698], ["O", 0.6299, 0.6746, 0.6752], ["O", 0.1354, 0.4215, 0.7292], ["Sc", 0.7046, 0.8371, 0.6518], ["Sc", 0.5951, 0.3426, 0.7776], ["O", 0.4014, 0.7834, 0.7911], ["O", 0.4275, 0.057, 0.7335], ["O", 0.854, 0.1642, 0.5705], ["Sr", 0.9274, 0.0111, 0.8256], ["Sr", 0.693, 0.3179, 0.9387], ["O", 0.165, 0.8114, 0.9641], ["O", 0.6295, 0.1956, 0.7946], ["Sr", 0.3328, 0.6935, 0.9518], ["O", 0.8356, 0.6662, 0.5746], ["O", 0.8713, 0.9698, 0.6779], ["Sr", 0.5721, 0.979, 0.8215], ["O", 0.0043, 0.9864, 0.5736], ["O", 0.0629, 0.5359, 0.9647], ["Sc", 0.3593, 0.3413, 0.9472], ["Sc", 0.0028, 0.8298, 0.5965], ["Sc", 0.0031, 0.3538, 0.6321], ["O", 0.2067, 0.9378, 0.7879], ["Sr", 0.276, 0.291, 0.8808], ["O", 0.6944, 0.8475, 0.5744], ["Sr", 0.0552, 0.5561, 0.6961], ["O", 0.2231, 0.3812, 0.9651], ["O", 0.8374, 0.644, 0.9618], ["Sr", 0.2888, 0.4138, 0.5919], ["Sr", 0.3691, 0.8922, 0.6934], ["Sc", 0.2693, 0.0464, 0.7564], ["O", 0.0252, 0.1995, 0.6178], ["O", 0.7276, 0.8708, 0.9122], ["O", 0.4014, 0.9886, 0.8523], ["Sr", 0.9007, 0.3245, 0.8024], ["Sr", 0.5465, 0.9876, 0.766], ["Sc", 0.1415, 0.6322, 0.5931], ["O", 0.5303, 0.4647, 0.9664], ["O", 0.3873, 0.6997, 0.7114], ["O", 0.7385, 0.0032, 0.8512], ["O", 0.3258, 0.758, 0.9103], ["Sr", 0.7007, 0.5085, 0.6634], ["O", 0.5142, 0.5409, 0.5733], ["O", 0.687, 0.5231, 0.6183], ["Sr", 0.8523, 0.2015, 0.8786], ["Sr", 0.3353, 0.0652, 0.5932], ["Sr", 0.7055, 0.1483, 0.6563], ["O", 0.9557, 0.0341, 0.9626], ["O", 0.5193, 0.0338, 0.574], ["Sr", 0.0528, 0.5877, 0.8829], ["O", 0.9878, 0.4968, 0.5728], ["O", 0.9068, 0.3851, 0.8488], ["O", 0.0902, 0.7256, 0.7304], ["O", 0.7161, 0.407, 0.7477], ["Sr", 0.5879, 0.6753, 0.7799], ["Sr", 0.6502, 0.6479, 0.9342], ["O", 0.3122, 0.2286, 0.5704], ["Sc", 0.3331, 0.5028, 0.7177], ["Sr", 0.6805, 0.2306, 0.7206], ["Sr", 0.9792, 0.9798, 0.9199], ["Sc", 0.818, 0.4935, 0.5978], ["O", 0.5249, 0.3085, 0.8551], ["O", 0.3447, 0.1658, 0.9627], ["O", 0.552, 0.6987, 0.6244], ["O", 0.305, 0.6418, 0.5728], ["O", 0.0037, 0.6593, 0.6159], ["O", 0.486, 0.9668, 0.9641], ["Sr", 0.1538, 0.919, 0.871], ["Sr", 0.021, 0.3309, 0.9407], ["O", 0.0505, 0.2169, 0.9033], ["Sr", 0.5505, 0.8774, 0.887], ["O", 0.1699, 0.8262, 0.5746], ["O", 0.715, 0.927, 0.7896], ["O", 0.5759, 0.9025, 0.6685], ["O", 0.6834, 0.523, 0.7966], ["Sc", 0.4906, 0.1529, 0.8773], ["O", 0.3802, 0.2303, 0.7758], ["O", 0.4099, 0.516, 0.7521], ["O", 0.2206, 0.7133, 0.664], ["O", 0.2883, 0.3662, 0.6882], ["O", 0.0082, 0.7052, 0.8489], ["O", 0.151, 0.1018, 0.7345], ["O", 0.0337, 0.5555, 0.7867], ["O", 0.0488, 0.7945, 0.9128], ["Sc", 0.8691, 0.0252, 0.5957], ["O", 0.5884, 0.765, 0.9667], ["O", 0.8569, 0.8642, 0.6194], ["O", 0.9409, 0.6694, 0.6748], ["O", 0.9094, 0.4723, 0.9194], ["O", 0.1881, 0.9649, 0.677], ["O", 0.6833, 0.3343, 0.5733], ["Sc", 0.7136, 0.1827, 0.59], ["Sr", 0.2065, 0.2999, 0.7656], ["Sr", 0.7015, 0.9912, 0.9472], ["Sr", 0.4987, 0.8328, 0.5967], ["Sc", 0.0999, 0.7818, 0.6515], ["Sr", 0.0627, 0.0558, 0.6479], ["O", 0.1504, 0.1039, 0.8464], ["Sc", 0.8549, 0.0051, 0.7626], ["Sr", 0.3807, 0.6197, 0.6592], ["O", 0.9878, 0.163, 0.7873], ["Sr", 0.7663, 0.4953, 0.8398], ["Sr", 0.1764, 0.7464, 0.8138], ["O", 0.5876, 0.2509, 0.6808], ["O", 0.1534, 0.9402, 0.6228], ["O", 0.3252, 0.1183, 0.8976], ["Sc", 0.666, 0.6647, 0.5977], ["Sr", 0.3195, 0.9739, 0.9334], ["O", 0.8171, 0.3298, 0.6189], ["Sr", 0.023, 0.2084, 0.7032], ["Sr", 0.347, 0.1407, 0.8206], ["O", 0.8064, 0.224, 0.9658], ["O", 0.1814, 0.5166, 0.6199], ["Sr", 0.6594, 0.833, 0.7096], ["O", 0.6227, 0.1325, 0.903]]}, "definitions": "The barrier for holes is the channel's valence edge less the insulator's, and that for electrons is the insulator's conduction edge less the channel's. By our own rule, the glass's valence edge passes over one filled level for every 20 anions, which in oxides usually puts it 0.2 to 0.7 eV under the highest, and with nitrogen can put it further. Its conduction edge passes over up to as many empty levels that are spread over fewer than ten atoms.", "run_times": ["r²SCAN and HSE06 on the channel's crystal (4 atoms): 11 s on 16 vCPUs (Intel Xeon).", "melt, quench and vibrations of the glass with PET-MAD, 6 runs (101 atoms): 1,729 to 1,789 s each on 4 vCPUs (AMD EPYC).", "r²SCAN relaxation of the glass in the DFT code, 6 runs (101 atoms): 144 to 519 s each on 16 vCPUs (AMD EPYC, Intel Xeon).", "levels of the glass in the DFT code, once with HSE06 and twice with dielectric-dependent PBE0, 6 runs (101 atoms): 299 to 810 s each on 16 vCPUs (AMD EPYC, Intel Xeon).", "melt and quench of the insulator on the channel with PET-MAD, 10 runs (291 atoms): 1,248 to 2,898 s each on 16 vCPUs (AMD EPYC, Intel Xeon).", "r²SCAN relaxation of the stack in the DFT code, 10 runs (381 atoms): 662 to 1,728 s each on 16 vCPUs (Intel Xeon)."]}